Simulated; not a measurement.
{"formula": "SrPr2Sc2O7", "space_group": "I4/mmm", "property": "Bader charges", "method": {"name": "r²SCAN, with Bader's analysis of the density", "program": "our DFT code", "known_error": "In our tests on ten compounds of lanthanides with 4f in the core, our DFT code's charge on the lanthanide was 0.03 to 0.08 e higher than VASP's, and no other element's differed by more."}, "notes": ["A Bader charge is not an oxidation state: in a salt it's usually smaller, and in an alloy it also counts how the atoms share the space.", "Our own script averages the atoms' charges, and gives any maximum of the density on a bond between two like atoms of a non-metal or metalloid to those atoms.", "The remaining notes are on the crystal's structure and ground state.", "Pr is calculated as trivalent, with its 4f electrons held in the core, so their moment and levels are left out. Its PAW file is pslibrary's, regenerated with an added f projector that was set by agreement with VASP.", "Pr's filled 4f level can really lie above the anions' bands, and narrow the gap greatly.", "The gap in r²SCAN is usually too narrow, unless a real 4f level lies inside it."], "structure": {"cell": {"a": 4.035, "c": 20.705}, "sites": [["Sr", "2a", 0, 0, 0], ["Pr", "4e", 0, 0, 0.1823], ["Sc", "4e", 0, 0, 0.4016], ["O", "2b", 0, 0, 0.5], ["O", "4e", 0, 0, 0.293], ["O", "8g", 0, 0.5, 0.1084]], "relaxed_in": "r²SCAN", "starting_structure": "a calculated one from the Open Quantum Materials Database"}, "values": {"mean_charges_e": {"Sr": 1.63, "Pr": 2.16, "Sc": 2.05, "O": -1.44}, "mean_basin_volumes_Å3": {"Sr": 17.8, "Pr": 17.7, "Sc": 7.8, "O": 14.3}}, "ground_state": {"method": "r²SCAN", "program": "our DFT code", "energy_above_hull_meV_per_atom": 49, "magnetic_order_without_4f_moments": "none"}, "run_times": {"this_property": ["Our DFT code, r²SCAN single point with Bader charges (12 atoms, 243 k-points): 14 s on 4 vCPUs (AMD EPYC)."]}}